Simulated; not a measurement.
{"formula": "Cs4K3BaCl8", "space_group": "R-3m", "property": "Bader charges", "method": {"name": "r²SCAN+rVV10, with Bader's analysis of the density", "program": "our DFT code", "known_error": "In our tests on over 100 crystals, our DFT code's and VASP's mean charges of an element differed by 0.01 e in the median, and by about 0.3 e at most, in perchlorates, where our DFT code's match a calculation with all the electrons."}, "notes": ["A Bader charge is not an oxidation state: in a salt it's usually smaller, and in an alloy it also counts how the atoms share the space.", "Our own script averages the atoms' charges, and gives any maximum of the density on a bond between two like atoms of a non-metal or metalloid to those atoms.", "Electrons between the atoms, as in an electride, count as an atom's unless the density has a maximum there."], "values": {"mean_charges_e": {"Cs": 0.77, "K": 0.84, "Ba": 1.48, "Cl": -0.88}, "mean_basin_volumes_Å3": {"Cs": 41.6, "K": 21.8, "Ba": 29.9, "Cl": 39.0}}, "structure": {"cell": {"a": 9.211, "c": 23.414}, "sites": [["Cs", "3a", 0, 0, 0], ["Cs", "9e", 0.5, 0, 0], ["K", "9d", 0.5, 0, 0.5], ["Ba", "3b", 0, 0, 0.5], ["Cl", "6c", 0, 0, 0.2388], ["Cl", "18h", 0.1655, 0.8345, 0.5706]], "relaxed_in": "r²SCAN+rVV10", "starting_structure": "a calculated one from the Alexandria database"}, "ground_state": {"method": "r²SCAN+rVV10", "program": "our DFT code", "energy_above_hull_meV_per_atom": 68, "magnetic_order": "none"}, "notes_on_the_results": {"notes": ["The remaining notes are on the crystal's structure and ground state.", "The ground state's Fermi level lies about 0.5 eV above a gap of about 5.3 eV, with 1 electron between them for every 16 atoms."]}, "run_times": {"this_property": ["Our DFT code, r²SCAN+rVV10 single point with Bader charges (16 atoms, 432 k-points): 32 s on 16 vCPUs (Intel Xeon)."]}}